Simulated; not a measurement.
{"material": "amorphous SiO₂/largely crystalline HfO₂ with an oxide layer of 50% Nb and 50% W", "family": "dipole layers between amorphous silica and largely crystalline hafnia", "design": {"dopant": "W", "codopant": "Nb", "share": 50}, "added_cations_1e14_per_cm2": {"Nb": 3.63, "W": 3.63}, "method": "Learned potentials made this structure. NEP89 quenched the two films, and PET-MAD relaxed them, and then, with every mass set to 25 u, melted the middle of the stack at 5000 K, held it at 3200 K for 4.5 ps, cooled it to 1400 K in 9 ps and then to 100 K, and relaxed it. r²SCAN at 500 eV (PAW, Γ point, dipole correction) then relaxed it for up to 12 steps, towards 0.12 eV/Å. Atoms tagged 0 stayed where the potentials put them, and those tagged 2 moved as one body. The undoped stacks' and crystalline oxides' values were calculated beforehand in the DFT code, with the same PAW files. A threshold shift is the vacuum step of a blank, which is the same stack with a layer of HfO₂, less this stack's.", "check_against_measurements": "This method missed its check: for six elements, differences between mean shifts were 0.32 V off, where 0.25 was allowed and predicting no change gives 0.44. That supports a large change's direction, and not its size. The other quantities are unchecked. No measured shift was compared for Nb. No measured shift was compared for W.", "limits": "There is no silicon channel, gate metal or fixed charge, and the layer was put at the interface by hand. The potentials have no explicit long-range electrostatics. PET-MAD's energies favour large dipoles more than r²SCAN's do, so it probably exaggerates differences between layers. The slab's free faces can set its gap. The melt's height is fixed by an assumed volume for each oxide, which the added thickness mostly repeats.", "note": "This is one small glass. Its step scatters from glass to glass by 0.6 to 1.2 V, depending on the layer, so only the mean of many is a prediction. A state's shares are as the DFT code divides it among the atoms, and another division would give other shares.", "zero_of_the_shifts": "The blank only adds HfO₂ to HfO₂, which should shift nothing, yet its vacuum step lies 0.26 ± 0.05 V from that of the stack with no layer, for an unknown cause. So the zero of these shifts is unsure by about that much, and those from the blank were mostly more negative than the measured ones. This layer's mean shift is negative from the blank and positive from the stack with no layer, so the calculation doesn't show which way it moves a threshold.", "threshold_shift_of_all_cells_V": {"mean": -0.251, "standard_error": 0.067, "cells": 125, "mean_from_the_stack_with_no_layer": 0.015}, "r2SCAN": {"vacuum_step_hafnia_less_silica_eV": -0.751, "slab_gap_eV": 3.001, "highest_filled_state_shares": {"Si": 0.0, "O": 0.95, "Hf": 0.05, "Nb": 0.0, "W": 0.0}, "lowest_empty_state_shares": {"Si": 0.0, "O": 0.35, "Hf": 0.02, "Nb": 0.39, "W": 0.23}, "threshold_shift_V": -0.722, "largest_force_left_eV_per_angstrom": 0.073, "dopants": {"Nb": {"effective_coordination_number": 4.77, "oxygen_bond_angstrom": 1.921, "share_of_its_oxygens_on_Si": 0.12, "share_of_its_oxygens_on_Hf": 0.47}, "W": {"effective_coordination_number": 4.82, "oxygen_bond_angstrom": 1.854, "share_of_its_oxygens_on_Si": 0.1, "share_of_its_oxygens_on_Hf": 0.55}}, "Si_O_Si_bridges": 45, "oxygens_on_one_Si": 6, "O_O_bonds": 0}, "structure_from_the_learned_potentials": {"cell_angstrom": [10.5, 10.5, 30.0], "elements": "Si Si O O O O O Si O O Si O O O Si O O O Si O O Si Si O O O O Si O O O O Si O Si O Si O Si O O O O O Si O Si Si Si O O Si Si O O O O O O Si O O O O O Si O Si Si O Si O O O O Hf O Hf Hf Hf O O O O O O Hf Hf Hf O O O Hf Hf Hf O O O O O Hf O O O O Hf Hf O O Hf O Hf O O O Hf Hf O O O Hf Hf O O Hf O Hf Hf O Hf O Hf O O O O O O O O O O O O Nb O O O O W O O W O W W O Nb O O O O O O O O O O O Nb O Nb O O", "tags": "000111010100000011001001000110110001111011011111100000000101101100010110222122122112112112122112112122221111222212121212121111222122111111112222111111111111111111111111111111", "positions_angstrom": [[7.484, 8.54, 6.062], [7.099, 0.85, 6.051], [1.597, 6.34, 5.72], [5.127, 0.939, 11.491], [6.09, 1.412, 13.905], [6.593, 5.369, 14.128], [4.735, 9.194, 8.729], [1.857, 9.17, 11.468], [6.748, 2.186, 5.184], [8.406, 0.075, 11.953], [2.865, 2.581, 6.187], [6.34, 3.605, 7.295], [8.898, 7.745, 6.109], [1.711, 3.65, 5.75], [1.023, 4.974, 6.361], [5.766, 0.5, 6.95], [2.567, 5.15, 12.14], [6.392, 3.398, 18.943], [5.43, 6.338, 5.826], [4.28, 2.982, 5.547], [8.08, 2.974, 13.599], [6.027, 9.98, 8.201], [9.657, 0.68, 7.881], [9.763, 4.468, 9.526], [5.428, 6.012, 7.441], [2.886, 7.628, 7.677], [1.308, 4.886, 7.963], [2.622, 3.733, 11.366], [0.93, 6.286, 10.41], [9.919, 5.189, 6.17], [6.746, 0.128, 9.512], [0.261, 5.864, 13.045], [6.574, 5.019, 8.078], [10.076, 2.051, 8.675], [5.82, 3.424, 5.754], [2.994, 1.254, 10.048], [6.123, 1.392, 10.284], [3.645, 3.822, 10.106], [1.412, 6.289, 11.954], [6.456, 7.503, 5.396], [5.265, 2.111, 9.131], [9.29, 5.325, 14.898], [7.07, 8.876, 7.61], [1.858, 7.79, 12.323], [6.804, 4.074, 11.087], [6.455, 4.799, 9.676], [0.41, 5.563, 14.693], [3.499, 1.065, 11.598], [9.634, 0.23, 10.854], [3.097, 2.569, 7.786], [2.08, 8.963, 5.591], [1.762, 10.338, 6.421], [2.645, 7.499, 6.072], [8.332, 1.097, 7.071], [2.472, 10.2, 7.865], [7.482, 9.965, 5.25], [10.321, 6.966, 8.12], [2.472, 8.762, 10.033], [4.007, 6.961, 5.383], [0.338, 5.656, 9.052], [3.753, 0.13, 17.75], [2.395, 1.121, 5.666], [9.451, 10.284, 9.267], [1.223, 3.445, 10.618], [0.201, 0.15, 6.75], [9.241, 6.435, 6.999], [7.943, 5.784, 7.69], [10.328, 2.968, 9.965], [3.154, 8.936, 8.599], [0.378, 9.825, 11.382], [3.711, 2.464, 9.218], [5.884, 4.93, 5.098], [5.633, 4.142, 22.886], [5.636, 7.643, 22.879], [8.161, 0.649, 23.08], [0.279, 7.66, 20.725], [8.158, 7.647, 23.077], [4.377, 0.642, 24.463], [5.651, 0.587, 20.874], [9.626, 4.145, 24.475], [2.907, 7.64, 23.07], [2.778, 0.293, 15.127], [4.206, 6.072, 21.369], [0.386, 0.656, 22.881], [9.526, 6.04, 20.615], [1.428, 4.238, 19.195], [4.378, 4.141, 24.468], [3.1, 9.623, 19.485], [0.525, 7.615, 17.289], [5.667, 2.395, 24.843], [2.84, 10.238, 12.196], [0.382, 4.143, 22.892], [9.627, 7.646, 24.464], [2.91, 3.807, 16.019], [0.098, 4.117, 20.689], [3.227, 2.388, 24.897], [1.655, 9.356, 21.051], [9.455, 2.23, 20.472], [0.418, 9.397, 24.826], [8.538, 0.473, 15.047], [1.795, 9.393, 23.359], [0.385, 7.642, 22.881], [2.911, 0.646, 23.072], [3.228, 9.391, 24.884], [1.481, 5.861, 21.288], [0.239, 0.599, 20.631], [5.578, 4.287, 20.798], [4.051, 3.396, 17.812], [8.477, 5.901, 24.896], [9.63, 0.647, 24.466], [5.638, 0.653, 22.884], [1.791, 2.393, 23.371], [3.678, 3.841, 20.388], [5.666, 9.394, 24.83], [9.806, 5.906, 17.584], [7.043, 5.895, 23.368], [2.684, 2.513, 19.242], [8.158, 4.146, 23.089], [3.963, 1.153, 20.074], [3.228, 5.896, 24.894], [5.479, 7.504, 20.694], [7.045, 9.397, 23.367], [1.41, 2.408, 21.146], [7.254, 5.573, 17.661], [8.11, 9.32, 19.54], [6.596, 2.473, 21.275], [4.376, 7.64, 24.458], [1.79, 5.89, 23.371], [8.48, 9.396, 24.895], [2.965, 5.833, 19.825], [0.417, 5.898, 24.842], [7.043, 2.397, 23.374], [4.5, 9.381, 20.919], [1.424, 7.121, 19.106], [6.889, 9.329, 21.219], [1.602, 0.7, 19.169], [6.787, 5.84, 21.259], [9.595, 9.388, 20.987], [3.852, 7.706, 19.325], [8.424, 1.943, 17.403], [8.479, 2.395, 24.902], [5.666, 5.894, 24.835], [0.419, 2.392, 24.845], [2.907, 4.142, 23.086], [5.478, 4.668, 17.458], [1.007, 6.765, 15.556], [5.071, 5.59, 19.086], [1.27, 4.26, 15.023], [7.626, 9.688, 17.495], [8.181, 5.734, 13.459], [7.216, 2.492, 10.791], [2.118, 2.269, 17.096], [2.231, 0.379, 16.735], [7.073, 0.681, 19.451], [9.096, 0.026, 16.841], [8.554, 6.085, 18.837], [7.191, 7.477, 19.355], [7.968, 2.37, 19.106], [8.833, 4.242, 19.343], [9.874, 1.85, 11.081], [9.551, 7.889, 18.917], [4.056, 3.243, 14.548], [5.679, 3.916, 12.239], [4.131, 5.412, 16.365], [9.755, 8.875, 16.406], [3.008, 2.452, 12.302], [6.296, 3.586, 15.962], [0.332, 0.634, 16.497], [9.593, 0.12, 18.765], [5.855, 3.346, 14.168], [8.183, 7.417, 13.261], [7.886, 1.186, 13.476], [8.03, 4.97, 11.746], [1.824, 9.137, 17.447]]}, "structure_after_r2SCAN": {"cell_angstrom": [10.5, 10.5, 30.0], "elements": "Si Si O O O O O Si O O Si O O O Si O O O Si O O Si Si O O O O Si O O O O Si O Si O Si O Si O O O O O Si O Si Si Si O O Si Si O O O O O O Si O O O O O Si O Si Si O Si O O O O Hf O Hf Hf Hf O O O O O O Hf Hf Hf O O O Hf Hf Hf O O O O O Hf O O O O Hf Hf O O Hf O Hf O O O Hf Hf O O O Hf Hf O O Hf O Hf Hf O Hf O Hf O O O O O O O O O O O O Nb O O O O W O O W O W W O Nb O O O O O O O O O O O Nb O Nb O O", "tags": "000111010100000011001001000110110001111011011111100000000101101100010110222122122112112112122112112122221111222212121212121111222122111111112222111111111111111111111111111111", "positions_angstrom": [[7.484, 8.54, 6.062], [7.099, 0.85, 6.051], [1.597, 6.34, 5.72], [5.159, 0.972, 11.492], [6.331, 1.412, 13.855], [6.742, 5.37, 14.082], [4.735, 9.194, 8.729], [1.902, 9.166, 11.47], [6.748, 2.186, 5.184], [8.456, 0.024, 11.919], [2.865, 2.581, 6.187], [6.34, 3.605, 7.295], [8.898, 7.745, 6.109], [1.711, 3.65, 5.75], [1.023, 4.974, 6.361], [5.766, 0.5, 6.95], [2.616, 5.168, 12.103], [6.543, 3.495, 18.831], [5.43, 6.338, 5.826], [4.28, 2.982, 5.547], [8.227, 3.092, 13.533], [6.027, 9.98, 8.201], [9.657, 0.68, 7.881], [9.776, 4.457, 9.515], [5.428, 6.012, 7.441], [2.886, 7.628, 7.677], [1.308, 4.886, 7.963], [2.644, 3.734, 11.356], [0.936, 6.284, 10.4], [9.919, 5.189, 6.17], [6.754, 0.134, 9.504], [0.307, 5.808, 13.021], [6.574, 5.019, 8.078], [10.076, 2.051, 8.675], [5.82, 3.424, 5.754], [3.021, 1.247, 10.049], [6.151, 1.409, 10.278], [3.644, 3.82, 10.083], [1.442, 6.283, 11.934], [6.456, 7.503, 5.396], [5.283, 2.114, 9.124], [9.419, 5.261, 14.913], [7.07, 8.876, 7.61], [1.859, 7.788, 12.322], [6.869, 4.094, 11.072], [6.462, 4.798, 9.667], [0.518, 5.534, 14.681], [3.533, 1.069, 11.601], [9.669, 0.202, 10.83], [3.097, 2.569, 7.786], [2.08, 8.963, 5.591], [1.762, 10.338, 6.421], [2.645, 7.499, 6.072], [8.332, 1.097, 7.071], [2.472, 10.2, 7.865], [7.482, 9.965, 5.25], [10.321, 6.966, 8.12], [2.503, 8.737, 10.038], [4.007, 6.961, 5.383], [0.337, 5.654, 9.049], [3.992, 0.129, 17.637], [2.395, 1.121, 5.666], [9.468, 10.266, 9.247], [1.227, 3.444, 10.635], [0.201, 0.15, 6.75], [9.241, 6.435, 6.999], [7.943, 5.784, 7.69], [10.342, 2.964, 9.969], [3.154, 8.936, 8.599], [0.442, 9.843, 11.345], [3.728, 2.457, 9.212], [5.884, 4.93, 5.098], [5.795, 4.227, 22.777], [5.797, 7.728, 22.771], [8.322, 0.734, 22.972], [0.449, 7.752, 20.627], [8.32, 7.732, 22.968], [4.538, 0.727, 24.355], [5.824, 0.681, 20.765], [9.788, 4.23, 24.367], [3.068, 7.724, 22.962], [2.99, 0.219, 15.014], [4.391, 6.148, 21.266], [0.548, 0.74, 22.773], [9.697, 6.131, 20.529], [1.568, 4.308, 19.079], [4.54, 4.225, 24.36], [3.278, 9.694, 19.38], [0.669, 7.697, 17.189], [5.828, 2.479, 24.734], [2.896, 10.224, 12.186], [0.544, 4.228, 22.784], [9.788, 7.731, 24.356], [3.123, 3.86, 15.912], [0.258, 4.195, 20.588], [3.389, 2.473, 24.789], [1.822, 9.441, 20.937], [9.631, 2.301, 20.355], [0.58, 9.482, 24.718], [8.792, 0.608, 14.958], [1.957, 9.478, 23.25], [0.546, 7.726, 22.773], [3.072, 0.73, 22.964], [3.39, 9.475, 24.776], [1.65, 5.939, 21.183], [0.429, 0.676, 20.52], [5.74, 4.373, 20.696], [4.186, 3.551, 17.733], [8.639, 5.986, 24.788], [9.792, 0.731, 24.358], [5.799, 0.738, 22.775], [1.952, 2.478, 23.263], [3.837, 3.937, 20.284], [5.828, 9.478, 24.722], [9.955, 5.986, 17.525], [7.204, 5.98, 23.26], [2.857, 2.606, 19.139], [8.32, 4.231, 22.98], [4.159, 1.258, 19.941], [3.39, 5.98, 24.786], [5.639, 7.595, 20.598], [7.207, 9.482, 23.259], [1.58, 2.492, 21.033], [7.42, 5.661, 17.569], [8.279, 9.421, 19.434], [6.774, 2.559, 21.156], [4.537, 7.725, 24.35], [1.952, 5.975, 23.262], [8.641, 9.481, 24.786], [3.122, 5.909, 19.73], [0.579, 5.982, 24.734], [7.204, 2.481, 23.265], [4.667, 9.476, 20.809], [1.576, 7.184, 19.005], [7.054, 9.423, 21.109], [1.803, 0.782, 19.054], [6.965, 5.914, 21.126], [9.759, 9.482, 20.891], [4.017, 7.777, 19.239], [8.651, 2.039, 17.337], [8.64, 2.48, 24.794], [5.828, 5.979, 24.727], [0.58, 2.477, 24.737], [3.069, 4.226, 22.978], [5.657, 4.799, 17.361], [1.129, 6.771, 15.487], [5.227, 5.69, 18.976], [1.445, 4.267, 14.954], [7.833, 9.793, 17.381], [8.35, 5.664, 13.422], [7.267, 2.5, 10.759], [2.392, 2.27, 16.951], [2.474, 0.386, 16.624], [7.253, 0.766, 19.341], [9.324, 0.127, 16.768], [8.708, 6.18, 18.775], [7.356, 7.579, 19.253], [8.126, 2.479, 19.013], [8.98, 4.334, 19.278], [9.888, 1.834, 11.082], [9.71, 7.974, 18.836], [4.234, 3.172, 14.486], [5.754, 3.936, 12.22], [4.348, 5.486, 16.191], [9.929, 8.949, 16.294], [3.021, 2.455, 12.292], [6.471, 3.592, 15.922], [0.573, 0.667, 16.405], [9.819, 0.168, 18.66], [6.047, 3.356, 14.146], [8.388, 7.344, 13.229], [8.103, 1.273, 13.395], [8.124, 4.968, 11.676], [2.007, 9.177, 17.389]]}, "run_times": ["melt and quench of 2 cells with the learned potential PET-MAD, 64 runs (174 atoms): 2,181 to 5,642 s each on 4 vCPUs (AMD EPYC, Intel Xeon).", "r²SCAN relaxation, 128 runs (174 atoms): 111 to 949 s each on 16 vCPUs (AMD EPYC, Intel Xeon).", "HSE06 single point, 4 runs (174 atoms): 442 to 530 s each on 16 vCPUs (AMD EPYC)."]}